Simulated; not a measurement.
{"formula": "Sr3In3Ga8", "space_group": "Immm", "property": "Bader charges", "method": {"name": "r²SCAN, with Bader's analysis of the density", "program": "our DFT code", "known_error": "In our tests on over 100 crystals, our DFT code's and VASP's mean charges of an element differed by 0.01 e in the median, and by about 0.3 e at most, in perchlorates, where our DFT code's match a calculation with all the electrons."}, "notes": ["Sites are numbered by element in the order of the structure's list, and are given only where an element's atoms differ by 0.05 e or more.", "A Bader charge is not an oxidation state: in a salt it's usually smaller, and in an alloy it also counts how the atoms share the space.", "Our own script averages the atoms' charges, and gives any maximum of the density on a bond between two like atoms of a non-metal or metalloid to those atoms.", "Electrons between the atoms, as in an electride, count as an atom's unless the density has a maximum there."], "values": {"mean_charges_e": {"Sr": 1.34, "In": -0.21, "Ga": -0.43}, "charges_of_unlike_sites_e": {"Ga1": -0.39, "Ga2": -0.46}, "mean_basin_volumes_Å3": {"Sr": 19.5, "In": 27.1, "Ga": 22.9}}, "structure": {"cell": {"a": 4.474, "b": 10.234, "c": 14.116}, "sites": [["Sr", "2a", 0, 0, 0], ["Sr", "4i", 0, 0, 0.3117], ["In", "2d", 0.5, 0, 0.5], ["In", "4h", 0, 0.2182, 0.5], ["Ga", "8l", 0, 0.2659, 0.1604], ["Ga", "8l", 0, 0.3731, 0.3351]], "relaxed_in": "r²SCAN", "starting_structure": "a calculated one from the Alexandria database"}, "ground_state": {"method": "r²SCAN", "program": "our DFT code", "energy_above_hull_meV_per_atom": 61, "magnetic_order": "none"}, "run_times": {"this_property": ["Our DFT code, r²SCAN single point with Bader charges (14 atoms, 288 k-points): 20 s on 16 vCPUs (AMD EPYC)."]}}